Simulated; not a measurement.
{"formula": "Sb2S3", "space_group": "Pnma", "property": "sound speeds, the Debye temperature, and rough estimates of the thermal conductivity", "method": {"name": "Christoffel's equation for sound, starting from the crystal as relaxed in PBE", "program": "dft", "run_in": "PBE", "by_quantity": ["Debye temperature, longitudinal speed of sound, transverse speed of sound: PBE, from the elastic constants"], "in_general": "The elastic constants, from strained cells in the ground state's own method, give the speeds and the Debye temperature. Cahill's model gives the conductivity of a glass, and Slack's formula a rough one for the crystal, with no scattering calculated and the anharmonicity guessed from Poisson's ratio. In our test on 51 measured crystals, with r²SCAN's elastic constants, Slack's was typically off by a factor of 2.6, either way. The ground state's own program gives the stresses. Our own scripts fit the elastic constants to them, and apply the published formulas."}, "caution": "Some of these results are doubtful; see the notes after them.", "values": {"longitudinal_sound_speed_of_a_polycrystal_in_km/s": 2.52, "shear_sound_speed_of_a_polycrystal_in_km/s": 1.4, "Debye_mean_of_the_sound_speeds_in_km/s": 1.33, "highest_sound_speed_in_any_direction_in_km/s": 4.35, "lowest_sound_speed_in_any_direction_in_km/s": 0.5, "acoustic_impedance_of_a_polycrystal_in_MRayl": 10.7, "Debye_temperature_from_the_elastic_constants_in_K": 132, "least_lattice_thermal_conductivity_at_300_K_by_Cahill's_model_in_W/(m_K)": 0.33, "lattice_thermal_conductivity_at_300_K_by_Slack's_formula_in_W/(m_K)": 0.2}, "structure": {"cell": {"a": 12.226, "b": 3.873, "c": 11.242}, "sites": [["Sb", "4c", 0.0351, 0.25, 0.1714], ["Sb", "4c", 0.3602, 0.25, 0.9667], ["S", "4c", 0.0447, 0.25, 0.6248], ["S", "4c", 0.1983, 0.25, 0.3126], ["S", "4c", 0.3761, 0.25, 0.5568]], "relaxed_in": "PBE", "starting_structure": "a measured one from the Crystallography Open Database"}, "notes_on_the_results": {"notes": ["Sound, from the elastic constants by the DFT code's PBE: in a polycrystal 2.52 km/s lengthwise and 1.40 in shear, from a bulk modulus of 15.9 GPa, a shear modulus of 8.3 GPa and a density of 4.24 g/cm³. Its acoustic impedance is 10.7 MRayl.", "The three waves' speeds in km/s are 1.65, 1.52 and 0.50 along a; 4.35, 2.29 and 0.50 along b; 2.80, 2.29 and 1.52 along c. Over all directions they range from 0.50 to 4.35.", "Debye temperature: 132 K, from a mean speed of 1.33 km/s, which is over the single crystal's directions and weights the slowest waves most.", "Cahill's model gives 0.33 W/(m K) at 300 K for the conductivity that its lattice would have as a glass, which is roughly the least that it could have.", "Slack's formula gives 0.25 W/(m K) at 300 K, for 20 atoms in the primitive cell and a Grüneisen parameter of 1.65, which is only guessed from Poisson's ratio, 0.28. No scattering of phonons was calculated. That is under the value for a glass, so one of the two estimates has failed here.", "Its strongest bonds join up in one direction at most, so the forces between its chains, molecules, ions or lone atoms set most of its speeds. Vibrations, which are left out, would soften those forces. PBE has no long-range dispersion forces, so any speed that rests on contacts between neutral layers, chains or molecules is unsure."], "on_the_method": {"caveats": ["Its strongest bonds join up in one direction at most, so the forces between its chains, molecules, ions or lone atoms set most of its speeds. Vibrations, which are left out, would soften those forces. PBE has no long-range dispersion forces, so any speed that rests on contacts between neutral layers, chains or molecules is unsure."]}}, "run_times": {"this_calculation": ["PBE relaxation in a fixed cell for the elastic constants, 7 runs (20 atoms, 40 k-points): from 21 s (7 steps) to 2.7 min (6 steps) on 16 vCPUs, summing to 6.5 min."]}}